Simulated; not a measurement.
{"formula": "Hf2MoAl", "space_group": "Fm-3m", "property": "plasma frequency and Fermi velocity", "method": {"name": "r²SCAN", "program": "The DFT code and BoltzTraP2 26.3.1", "known_error": "In our tests on 28 metals, its plasma frequencies missed the measured ones by 13% in the median and were mostly too high, most of all in the magnets Fe and FeSn, at 1.7 and 2.6 times the measured."}, "notes": ["BoltzTraP2 interpolated the bands from 104 irreducible k-points. The sums over the Fermi surface are at 300 K, without spin–orbit coupling. The plasma frequency is Drude's, unscreened. All electrons are taken to have one mean free path λ, which isn't calculated. Correlations that make electrons heavier are left out."], "values": {"plasma_frequency_eV": 3.65, "rms_fermi_velocity_1e5_m_per_s": 4.01, "resistivity_times_mean_free_path_1e-16_ohm_m2": 15.9}, "structure": {"cell": {"a": 6.665}, "sites": [["Hf", "8c", 0.25, 0.25, 0.25], ["Mo", "4a", 0, 0, 0], ["Al", "4b", 0.5, 0.5, 0.5]], "relaxed_in": "r²SCAN", "starting_structure": "a calculated one from the Alexandria database"}, "ground_state": {"method": "r²SCAN", "program": "dft", "energy_above_hull_meV_per_atom": 45, "magnetic_order": "none"}, "notes_on_the_results": {"notes": ["On their own k-mesh, these sums have 0.59 states per eV and atom at the Fermi level.", "The remaining notes are on the crystal's structure and ground state.", "The crystal lies 45 meV per atom above another structure of this formula, one from OQMD in space group P4/mmm."]}, "run_times": {"this_property": ["r²SCAN single point with band energies, 3 runs (4 atoms, 9×9×9 k-mesh): from 8 s (bands at 45 k-points) to 12 s (bands at 320 k-points) on 4 vCPUs (Intel Xeon), summing to 30 s.", "BoltzTraP2, band interpolation and Boltzmann transport, 2 runs (4 atoms, 3 bands): 3 s (104 irreducible k-points) and 4 s (45 irreducible k-points) on 4 vCPUs (AMD EPYC).", "Together these used 2.5 vCPU-minutes."]}}